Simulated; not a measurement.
{"formula": "Ta3W3Mo2", "space_group": "Immm", "property": "plasma frequency and Fermi velocity", "method": {"name": "r²SCAN", "program": "The DFT code and BoltzTraP2 26.3.1", "known_error": "In our tests on 28 metals, its plasma frequencies missed the measured ones by 13% in the median and were mostly too high, most of all in the magnets Fe and FeSn, at 1.7 and 2.6 times the measured."}, "notes": ["BoltzTraP2 interpolated the bands from 684 irreducible k-points. The sums over the Fermi surface are at 300 K, without spin–orbit coupling. The plasma frequency is Drude's, unscreened. All electrons are taken to have one mean free path λ, which isn't calculated. Correlations that make electrons heavier are left out."], "values": {"plasma_frequency_eV": 6.55, "rms_fermi_velocity_1e5_m_per_s": 7.77, "resistivity_times_mean_free_path_1e-16_ohm_m2": 9.51, "lowest_plasma_frequency_eV": 5.06, "highest_plasma_frequency_eV": 7.23, "resistivity_times_mean_free_path_along_best_axis_1e-16_ohm_m2": 7.8, "resistivity_times_mean_free_path_along_worst_axis_1e-16_ohm_m2": 15.1}, "structure": {"cell": {"a": 3.202, "b": 4.552, "c": 18.103}, "sites": [["Ta", "2a", 0, 0, 0], ["Ta", "4j", 0.5, 0, 0.3747], ["W", "2c", 0.5, 0.5, 0], ["W", "4j", 0.5, 0, 0.1284], ["Mo", "4i", 0, 0, 0.2479]], "relaxed_in": "r²SCAN", "starting_structure": "a calculated one from the Alexandria database"}, "ground_state": {"method": "r²SCAN", "program": "dft", "energy_above_hull_meV_per_atom": 37, "magnetic_order": "none"}, "notes_on_the_results": {"notes": ["The plasma frequency is 7.23 eV along a, 7.13 along b and 5.06 along c, with a root mean square of 6.55. On their own k-mesh, these sums have 0.45 states per eV and atom at the Fermi level.", "The resistivity times λ is 7.80 × 10⁻¹⁶ Ω m² along a, 8.25 along b and 15.1 along c, with a harmonic mean of 9.51."]}, "run_times": {"this_property": ["r²SCAN single point with band energies (8 atoms, 400 k-points, bands at 103 k-points): 16 s on 4 vCPUs (AMD EPYC).", "r²SCAN single point with band energies, 4 runs (8 atoms, 400 k-points): from 11 s (bands at 320 k-points) to 14 s (bands at 684 k-points) on 16 vCPUs (AMD EPYC), summing to 51 s.", "BoltzTraP2, band interpolation and Boltzmann transport, 3 runs (8 atoms, 9 bands): from 12 s (103 irreducible k-points) to 14 s (282 irreducible k-points) on 4 vCPUs (AMD EPYC), summing to 39 s.", "Together these used 17 vCPU-minutes."]}}